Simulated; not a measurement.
{"formula": "Sr8Mn2PtN8", "space_group": "C2/m", "property": "electric field gradients and quadrupole couplings", "method": {"name": "r²SCAN", "program": "dft", "known_error": "In our tests on 74 crystals, none a known magnet or with a U, 83 quadrupole couplings lay typically 10% from the measured ones, but small ones can be far off, and in four salts with nearly degenerate d orbitals Fe's Mössbauer splittings were mostly 1.6 to 3 times too large."}, "notes": ["The gradients are for atoms at rest. Vzz is the tensor's principal value of largest size. A coupling is the size of eQVzz/h, for the isotope's tabulated quadrupole moment Q (Stone, IAEA, INDC(NDS)-0833, 2021). A site's number counts its element's sites in the structure's order.", "Spin–orbit coupling is left out, which can move the gradients at and beside Pt. In our tests it moved some heavy elements' by next to nothing, and Bi's in Bi₂Se₃ by over half.", "The gradients are those of the magnetic state, whose order, uneven filling of the orbitals or slight distortion can give a site a gradient or an asymmetry that the structure's symmetry forbids. Where it makes a site's atoms differ, the largest is given. An NQR line leaves out the hyperfine field of that order, which would split it.", "The remaining notes are on the crystal's structure and ground state.", "r²SCAN can give a metal moments that are too large, or that the real one lacks, and can choose the wrong order."], "caution": "Some of these results are doubtful; see the notes after them.", "structure": {"cell": {"a": 18.706, "b": 5.319, "c": 7.467, "beta": 105.31}, "sites": [["Sr", "4i", 0.0948, 0, 0.4748], ["Sr", "4i", 0.1666, 0, 0.9699], ["Sr", "4i", 0.2986, 0, 0.6898], ["Sr", "4i", 0.473, 0, 0.2426], ["Mn", "4i", 0.3129, 0, 0.2908], ["Pt", "2a", 0, 0, 0], ["N", "4i", 0.0283, 0, 0.7605], ["N", "4i", 0.2251, 0, 0.3275], ["N", "4i", 0.3242, 0, 0.0701], ["N", "4i", 0.3915, 0, 0.486]], "relaxed_in": "r²SCAN", "starting_structure": "a guess, made by putting other elements into another crystal's structure, and relaxing or resizing it with learned potentials"}, "values": {"sites": {"Sr1": {"Vzz_1e21_V_per_m2": -6.96, "asymmetry": 0.34, "isotope": "87Sr", "quadrupole_coupling_size_MHz": 51.3, "highest_NQR_line_MHz": 8.47}, "Sr2": {"Vzz_1e21_V_per_m2": 9.26, "asymmetry": 0.59, "isotope": "87Sr", "quadrupole_coupling_size_MHz": 68.3, "highest_NQR_line_MHz": 11.1}, "Sr3": {"Vzz_1e21_V_per_m2": 9.41, "asymmetry": 0.3, "isotope": "87Sr", "quadrupole_coupling_size_MHz": 69.4, "highest_NQR_line_MHz": 11.5}, "Sr4": {"Vzz_1e21_V_per_m2": -10.0, "asymmetry": 0.71, "isotope": "87Sr", "quadrupole_coupling_size_MHz": 73.8, "highest_NQR_line_MHz": 11.8}, "Mn": {"Vzz_1e21_V_per_m2": -1.71, "asymmetry": 0.21, "Vzz_axis": "towards a neighbouring N", "isotope": "55Mn", "quadrupole_coupling_size_MHz": 13.7, "highest_NQR_line_MHz": 4.06}, "Pt": {"Vzz_1e21_V_per_m2": null}, "N1": {"Vzz_1e21_V_per_m2": -2.96, "asymmetry": 0.69, "isotope": "14N", "quadrupole_coupling_size_MHz": 1.46, "highest_NQR_line_MHz": 1.35}, "N2": {"Vzz_1e21_V_per_m2": 1.12, "asymmetry": 0.42, "isotope": "14N", "quadrupole_coupling_size_MHz": 0.552, "highest_NQR_line_MHz": 0.471}, "N3": {"Vzz_1e21_V_per_m2": -1.56, "asymmetry": 0.84, "isotope": "14N", "quadrupole_coupling_size_MHz": 0.77, "highest_NQR_line_MHz": 0.74}, "N4": {"Vzz_1e21_V_per_m2": 0.26, "asymmetry": 0.04, "isotope": "14N", "quadrupole_coupling_size_MHz": 0.13, "highest_NQR_line_MHz": 0.099}}}, "ground_state": {"method": "r²SCAN", "program": "dft", "energy_above_hull_meV_per_atom": 13, "magnetic_order": "antiferromagnetic", "kind_of_order_is_decided_in_this_method": false}, "notes_on_the_results": {"notes": ["In 10²¹ V/m², Vzz comes out as −63.0 (asymmetry 0.51) at Pt. That isn't given as a value, since it's what is left of large parts that cancel, on which our codes have disagreed.", "By Löwdin's projections, Mn's d orbitals hold 5.55 electrons, and dxy + dx²−y² − (dxz + dyz)/2 − dz² is +0.29, with z along the axis of Vzz. These counts move charge from anions to cations, so they compare only between sites with like neighbours, and to about 0.03 electron. A positive imbalance makes Vzz more positive, but uneven p orbitals, which aren't counted, often outweigh it.", "At Sr1, Sr2, Sr3, Sr4, N1, N2, N3 and N4, a coarser mesh of k-points may change the gradient by up to a quarter, or by 0.04 × 10²¹ V/m² where it is small.", "Where the asymmetry is near 1, Vzz's sign and axis say little.", "The remaining notes are on the crystal's structure and ground state.", "The magnetic order is undecided, since the lowest states are too close to rank with confidence.", "Without a U, r²SCAN may turn an insulating nitride with moments into a metal: in our tests HSE06 opened a gap of over 0.3 eV in 12 of 40 such metals."]}, "run_times": {"this_property": ["r²SCAN single point with electric field gradients, 2 runs (38 atoms, spin-polarised): 73 s (96 k-points) and 84 s (144 k-points) on 16 vCPUs (AMD EPYC).", "r²SCAN single point (38 atoms, 192 k-points, spin-polarised): 2.7 min on 16 vCPUs (AMD EPYC).", "Together these used 85 vCPU-minutes."]}}